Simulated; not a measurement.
{"formula": "Ba2CaBi2", "space_group": "Cmc2_1", "property": "point defect", "of": {"defect": "interstitial Ba"}, "method": {"name": "r²SCAN+rVV10 supercell at one k-point, searched from several starting structures in PBEsol, corrected for its size, and set against HSE06's band edges", "program": "VASP 6.6.1, with our DFT code for the band edges and the permittivity, and pydefect 0.10.1 for the correction"}, "notes": ["Charges from +2 to 0 were calculated, in a supercell of 50 atoms whose images lie 13.2 Å apart. There, at one mean-value k-point, away from Γ, VASP relaxed eight defect structures with PBEsol, and then, with r²SCAN+rVV10, the best at each charge that the defect held. A relaxation stops, often at its first step in the second functional, once it is predicted to gain under 4 meV more in the first or 8 meV in the second, and that gain is counted. One that runs out of steps may have up to 50 meV left. The size correction (after Kumagai and Oba) uses a static permittivity of 14.4 to 15.3 by axis.", "Only its likeliest places were calculated, so a lower one may have been missed. Only the nearest neighbours are listed, so longer bonds may be left out.", "The remaining notes are on the crystal's structure and ground state.", "Without spin–orbit coupling, the gap in r²SCAN+rVV10 of a compound of Pb, Bi or Po can be far wider than the real one, as it is in PbTe and Bi₂Te₃.", "With spin–orbit coupling a gap in r²SCAN+rVV10 is usually too narrow, so it needn't be nearer the real one than the gap without."], "caution": "Some of these results are doubtful; see the notes after them.", "values": {"host_band_gap_eV": 1.36, "stable_charges": [2, 1, 0], "further_charges_may_be_stable": true, "transition_levels": [{"charges": "+2/+1", "above_valence_band_eV": 1.16, "below_conduction_band_eV": 0.21}, {"charges": "+1/0", "above_valence_band_eV": null, "below_conduction_band_eV": null}], "formation_energy_with_fermi_level_at_valence_band_top_eV": {"+2": -1.02, "+1": 0.14, "0": null}, "formation_energy_with_fermi_level_in_mid_gap_eV": 0.35, "growth_for_these_energies": {"favours_the_defect": "most", "chemical_potentials_from_elements_at_0_K_eV": {"Ba": -0.83}, "in_equilibrium_with": ["solid Ba₃Bi₂ (structure by analogy)", "solid Ba₅Bi₃ from the Materials Project"]}, "opposite_growth": {"chemical_potentials_from_elements_at_0_K_eV": {"Ba": -1.01}, "in_equilibrium_with": ["solid Ba₃Bi₂ (structure by analogy)", "solid Ba₄Bi₃ (structure by analogy)"], "adds_to_formation_energy_eV": 0.18}, "unpaired_electrons": {"+2": 0, "+1": 1}, "capture_of_a_carrier": {"charge_before": 1, "captures": "hole", "zero_phonon_line_eV": 1.16, "relaxation_energy_eV": 0.21, "mean_phonon_energy_meV": 12, "huang_rhys_factor": 17.5, "classical_barrier_to_nonradiative_capture_eV": 1.07, "emission_peak_if_radiative_eV": 0.95, "emission_width_at_300_K_eV": 0.25}}, "structure": {"cell": {"a": 5.169, "b": 19.292, "c": 8.694}, "sites": [["Ba", "4a", 0, 0.0361, 0], ["Ba", "4a", 0, 0.2018, 0.3338], ["Ca", "4a", 0, 0.404, 0.1521], ["Bi", "4a", 0, 0.1762, 0.7428], ["Bi", "4a", 0, 0.438, 0.7903]], "relaxed_in": "r²SCAN+rVV10", "starting_structure": "a calculated one from the Alexandria database"}, "ground_state": {"method": "r²SCAN+rVV10", "program": "our DFT code", "energy_above_hull_meV_per_atom": 1, "magnetic_order": "none"}, "notes_on_the_results": {"notes": ["Aligned by the mean electrostatic potential, HSE06's valence-band top lies 0.15 eV below r²SCAN+rVV10's, and its conduction-band bottom 0.11 eV above r²SCAN+rVV10's, whose gap is 1.11 eV with the supercell's settings. These values leave out spin–orbit coupling, which narrows the ground state's gap by 0.37 eV. Unless it is said below, a deep level stays put while those edges move, so its depth changes by that edge's shift.", "The level (+1/0) isn't given: a further electron may well be held like the one before it, but this method can't show how deeply. It isn't known whether the defect can turn negative.", "At a charge of +2, it has 4 Bi at 3.37 to 3.52 Å, 2 Ba at 3.74 to 4.10 Å and 1 Ca at 3.87 Å, and one Ba atom has moved 1.4 Å away from it. At a charge of +1, with one unpaired electron, it has 4 Bi at 3.40 to 3.62 Å, 5 Ba at 3.70 to 4.14 Å and 1 Ca at 4.00 Å, and one Ba atom has moved 1.4 Å away from it.", "These energies put the crystal 1 meV per atom above its competing phases of other formulas, which is within the functional's error, so it is taken as level with them, which narrows the chemical potentials' range or fixes them. From its element at 0 K, whatever else that would form, it costs 0.83 eV less.", "At a charge of +1 the defect can capture a hole from the valence-band top, which frees 1.16 eV. The atoms then move, by 5.7 amu^½ Å in mass-weighted distance, and give 0.21 eV to phonons, so the emission peaks at 0.95 eV. Of that relaxation, 0.09 eV is the correction for the cell's size, mostly for the ions' polarisation beyond it. The motion and its forces are only those within the cell. By the forces that set off that motion, the phonons' mean energy is 12 meV, and so the Huang–Rhys factor is 18. That makes the band 0.12 eV wide at half its height in the cold, and 0.25 eV at 300 K. The two states' parabolas cross 1.1 eV up, which is the classical barrier to capture without light. Any error in HSE06's gap passes into these energies. Stiff modes rule the phonons' mean energy, so the Huang–Rhys factor is a lower bound. In our tests in GaN, this method's emission peaks were 0.15 to 0.9 eV too low.", "These further numbers aren't settled. By r²SCAN+rVV10's own states, at +2, +1 and 0, (+1/0) lies 0.01 eV inside the conduction band.", "These numbers aren't settled, and are only for information. With the Fermi level at the valence-band top, the formation energy came out at 1.48 eV or less at a charge of 0. A bound isn't a run's energy, but that of the next charge with a weakly bound carrier added.", "With the Fermi level less than 0.51 eV above the valence-band top its energy is below zero, so it would form until it had pushed the Fermi level back."], "on_the_method": {"known_error": "This sort of defect wasn't checked systematically, but donors' levels deeper than 0.1 eV were 0.4 eV from measured ones on average, and anion vacancies' 0.6 eV; formation energies were 0.5 eV off for Schottky and Frenkel pairs, nearly all in halides, and a like calculation of neutral oxygen vacancies was 0.8 eV off."}}, "run_times": {"this_property": ["Our DFT code, r²SCAN single point, 2 runs (10 atoms): 14 s (24 k-points) and 33 s (120 k-points) on 4 vCPUs (AMD EPYC).", "Our DFT code, r²SCAN single point with band energies, 2 runs (10 atoms, 24 k-points): 16 s (bands at 8 k-points) and 36 s (bands at 49 k-points) on 4 vCPUs (AMD EPYC).", "Our DFT code, HSE06 single point with band energies (10 atoms, 48 k-points, bands at 1 k-point): 1.8 min on 32 vCPUs (AMD EPYC).", "Our DFT code, r²SCAN single point with band energies (10 atoms, 48 k-points, bands at 4 k-points): 19 s on 4 vCPUs (AMD EPYC).", "Our DFT code, r²SCAN DFPT Γ-point phonons, permittivity and Born charges with their ground state (10 atoms, 48 k-points, 324-point k-mesh for the density and further k-points of its own for the field's response): 2.6 min on 16 vCPUs (AMD EPYC).", "pydefect, finite-size charge corrections, 9 runs: 2 to 4 s each on 4 vCPUs (AMD EPYC), summing to 22 s.", "Its runs, timed or not, include those on the perfect crystal, and any on an element, but not those behind its hull of competing phases."]}}